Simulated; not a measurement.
{"formula": "CaIrZn3", "space_group": "Cmcm", "property": "electric field gradients and quadrupole couplings", "method": {"name": "r²SCAN", "program": "dft", "known_error": "These runs use's own PAW data, which differ from the ground state's."}, "notes": ["The gradients are for atoms at rest. Vzz is the tensor's principal value of largest size. A coupling is the size of eQVzz/h, for the isotope's tabulated quadrupole moment Q (Stone, IAEA, INDC(NDS)-0833, 2021). A site's number counts its element's sites in the structure's order.", "Spin–orbit coupling is left out, which can move the gradients at and beside Ir. In our tests it moved some heavy elements' by next to nothing, and Bi's in Bi₂Se₃ by over half."], "caution": "Some of these results are doubtful; see the notes after them.", "structure": {"cell": {"a": 5.516, "b": 11.859, "c": 5.501}, "sites": [["Ca", "4c", 0, 0.401, 0.25], ["Ir", "4a", 0, 0, 0], ["Zn", "4c", 0, 0.8142, 0.25], ["Zn", "8g", 0.2398, 0.1427, 0.25]], "relaxed_in": "r²SCAN", "starting_structure": "a calculated one from the Alexandria database"}, "values": {"sites": {"Ca": {"Vzz_1e21_V_per_m2": -3.86, "asymmetry": 0.11, "isotope": "43Ca", "quadrupole_coupling_size_MHz": 3.81, "highest_NQR_line_MHz": 0.816}, "Ir": {"Vzz_1e21_V_per_m2": -37.0, "asymmetry": 0.43, "Vzz_axis": "along c (towards a neighbouring Ir)", "isotope": "191Ir", "quadrupole_coupling_size_MHz": 731, "highest_NQR_line_MHz": 376}, "Zn1": {"Vzz_1e21_V_per_m2": -8.32, "asymmetry": 0.38, "isotope": "67Zn", "quadrupole_coupling_size_MHz": 24.6, "highest_NQR_line_MHz": 7.17}, "Zn2": {"Vzz_1e21_V_per_m2": -8.8, "asymmetry": 0.52, "isotope": "67Zn", "quadrupole_coupling_size_MHz": 25.9, "highest_NQR_line_MHz": 7.42}}}, "ground_state": {"method": "r²SCAN", "program": "dft", "energy_above_hull_meV_per_atom": 100, "magnetic_order": "none"}, "notes_on_the_results": {"notes": ["By Löwdin's projections in the DFT code, Ir's d orbitals hold 8.47 electrons, and dxy + dx²−y² − (dxz + dyz)/2 − dz² is +0.12, with z along the axis of Vzz. These counts move charge from anions to cations, so they compare only between sites with like neighbours, and to about 0.03 electron. A positive imbalance makes Vzz more positive, but uneven p orbitals, which aren't counted, often outweigh it.", "The gradient at Ir is less sure than the known error says.", "At Ca, Zn1 and Zn2, a coarser mesh of k-points may change the gradient by up to a quarter, or by 0.04 × 10²¹ V/m² where it is small.", "The remaining notes are on the crystal's structure and ground state.", "Another structure of this formula, one from OQMD in space group P4/nmm, lies 60 meV per atom below the crystal."]}, "run_times": {"this_property": ["r²SCAN single point with electric field gradients (10 atoms, 2,200 k-points): 2.3 min on 4 vCPUs (Intel Xeon).", "r²SCAN single point with electric field gradients on a coarser k-mesh as a check (10 atoms, 1,024 k-points): 73 s on 4 vCPUs (Intel Xeon).", "r²SCAN single point (10 atoms, 640 k-points): 8 s on 16 vCPUs (AMD EPYC).", "Together these used 16 vCPU-minutes."]}}